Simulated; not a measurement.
{"compound": "Ga2(C2H6NO)2(Me)4", "formula": "C8H24Ga2N2O2", "g_per_mol": 319.7, "ligands_with_charges_guessed_from_their_bond_lengths": {"C2H6NO": "CN(C)[O-], bound by 1 N and 1 O to 2 metal atoms", "Me": "[CH3-], bound by 1 C"}, "crystal": "The start is a measured structure (at 153 K, Mitzel et al., 2004, doi:10.1039/b311781b; COD 7013678). As it's used here, it's in P2_1/c and is made of molecules, with 2 C8H24Ga2N2O2 in a primitive cell.", "method": "Plane-wave PAW DFT in VASP 6.6.1, at 520 eV, without spin–orbit coupling. rev-vdW-DF2 relaxed the crystal, with its cell and in its starting symmetry unless a mode at Γ proved clearly unstable, and the free molecule. r²SCAN-D4, r²SCAN+rVV10 and, in all but the dearest crystals, PBE0-D4 are single points on those structures. The compound is taken to stay this crystal and to evaporate whole: melting, other crystal forms, the loss of a ligand and decomposition weren't calculated, so a value doesn't show that it can be sublimed. Each molecule is in a cube that keeps it over 9 Å from its images, with a dipole correction. The crystal's k-mesh is 3×2×2 for its energies, in a primitive cell of 7.0×8.6×11.5 Å. PBE0's exact exchange is cut off at 7 Å in both phases. No other size of molecule was tried in the vapour. Every method shares rev-vdW-DF2's harmonic vibrations. The crystal has no thermal expansion or disorder, which overstates the entropy of sublimation and the pressure. The gas is ideal, with one conformer and any mirror image. Above its melting point the real pressure is the liquid's, which is lower. The vibrations come from finite differences, of 0.007 Å in the gas and 0.015 Å in the crystal, in a cell of 152 atoms at one k-point, with Phonopy and no dipole–dipole correction. Imaginary modes count as real, and none as under 8 cm⁻¹. By our own approximation, each group that can turn has a weak further spring, so that its entropy tends to a free rotor's and doesn't grow without limit.", "known_errors": ["In a check against measurements, rev-vdW-DF2 met our marks for enthalpies and temperatures, but missed our mark for changes between like compounds. They're mostly halides, carbonyls, cyclopentadienyls and β-diketonates, with no amide or alkoxide. Some vibrations, single points and gases' shapes were redone after its first scores.", "On 69 measured crystals the enthalpy's mean error was 13% in rev-vdW-DF2, 13% in r²SCAN-D4, 19% in r²SCAN+rVV10 and 11% in PBE0-D4, with biases of +8%, +3%, +17% and +3%. Part of that is the measurements', as two of one compound differ by 13% on average, in the 39 that have several. In rev-vdW-DF2 the change between 92 like pairs was off by 14 kJ/mol (81% of its mean size), with the right sign in 40 of the 53 changes of 10 kJ/mol or more.", "On 29, the kelvins at which a measured pressure is reached were off by 8%, 12%, 8% and 12%, in that order of methods, and the pressures by a mean 1.0, 1.6, 1.0 and 1.7 powers of ten. For the 16 metal-organics, hypothetical packings included, log10 of the calculated pressure over the measured one averaged +1.2, +1.9, +0.1 and +2.4, and 9 M(acac)3's entropies of sublimation were 12 to 20% too high, which r²SCAN+rVV10's high enthalpies offset.", "Hypothetical packings were off by 24% in 25 enthalpies and 15% in 6 temperatures, in rev-vdW-DF2. The worst temperature, ZrBr4's, was off by -44%.", "A second DFT program, our DFT code, repeated 44 early crystals' static energies on the same structures. It differed by a mean 1.5% in r²SCAN+rVV10, but was always lower in rev-vdW-DF2: by 4 to 7% for compounds with carbon, and by up to 18% for halides.", "In small crystals, 680 eV (six tested) or finer grids (five) moved the static energies by 0.6% at most. Another 3 Å on the least vacuum and the mesh's least repeat (eleven) moved them by up to 0.3%, or 2% in SbI3. A larger cell for the vibrations moved six crystals' entropies by up to 1.6%, and their lowest optical modes by up to 7%, but in 39 whose first cell had forces of over 0.04 eV/Å it moved the entropy by up to 6%, and in 17 of those a low mode by 10 to 58%. ", "For a random 30 early molecules of over 35 atoms, a longer search of the gas's shapes, from another seed, gained at most 0.6 kJ/mol (0.3% of the static energy). "], "spin": {"net_unpaired_electrons": "0", "about": "No other spin of the crystal's own molecule was calculated. The monomer's spin was chosen separately."}, "sublimation": [{"change": "Ga2(C2H6NO)2(Me)4, crystal → Ga2(C2H6NO)2(Me)4, gas", "static_energy_kJ_per_mol": {"rev-vdW-DF2": 104.4, "r²SCAN-D4": 101.2, "r²SCAN+rVV10": 109.9, "PBE0-D4": 100.9, "range": "9.0 kJ/mol, 9% of their mean size"}, "enthalpy_at_298_K_kJ_per_mol": {"rev-vdW-DF2": 99.3, "r²SCAN-D4": 96.2, "r²SCAN+rVV10": 104.9, "PBE0-D4": 95.8, "range": "9.1 kJ/mol, 9% of their mean size"}, "entropy_at_298_K_and_1_bar_J_per_mol_K": 228, "zero_point_change_kJ_per_mol": -4.2}, {"change": "1/2 Ga2(C2H6NO)2(Me)4, crystal → GaC4H12NO (the monomer), gas", "static_energy_kJ_per_mol": {"rev-vdW-DF2": 126.2, "r²SCAN-D4": 133.2, "r²SCAN+rVV10": 139.7, "PBE0-D4": 132.8, "range": "13.5 kJ/mol, 10% of their mean size"}, "enthalpy_at_298_K_kJ_per_mol": {"rev-vdW-DF2": 118.6, "r²SCAN-D4": 125.6, "r²SCAN+rVV10": 132.0, "PBE0-D4": 125.1, "range": "13.4 kJ/mol, 11% of their mean size"}, "entropy_at_298_K_and_1_bar_J_per_mol_K": 222, "zero_point_change_kJ_per_mol": -7.3}], "vapour_pressure_over_the_crystal": {"°C": [25, 75, 125], "log10_Pa": {"r²SCAN-D4": [0.1, 2.5, 4.3], "r²SCAN+rVV10": [-1.4, 1.2, 3.1], "PBE0-D4": [0.1, 2.5, 4.3]}, "K_at_which_it_is_133_Pa_(1_Torr)": {"rev-vdW-DF2": 351, "r²SCAN-D4": 339, "r²SCAN+rVV10": 370, "PBE0-D4": 338, "range": "32 K, 9% of their mean size"}, "share_of_the_molecules_there": {"Ga2(C2H6NO)2(Me)4": {"rev-vdW-DF2": 1.0, "r²SCAN-D4": 1.0, "r²SCAN+rVV10": 1.0, "PBE0-D4": 1.0}, "GaC4H12NO (the monomer)": {"rev-vdW-DF2": 0.00059, "r²SCAN-D4": 1.3e-05, "r²SCAN+rVV10": 6.5e-05, "PBE0-D4": 1.3e-05}}}, "parts_of_the_first_static_energy_kJ_per_mol": {"parting_the_rigid_molecules_in_rev-vdW-DF2": 108.8, "their_relaxing_in_the_gas_in_rev-vdW-DF2": -4.4, "the_D4_term_of_r²SCAN-D4": 61.8, "the_D4_term_of_PBE0-D4": 102.4}, "in_rev-vdW-DF2": {"mean_bonds_Å": {"measured": {"Ga–O": 1.886, "Ga–C": 1.963, "Ga–N": 2.061}, "relaxed_crystal": {"Ga–O": 1.922, "Ga–C": 1.98, "Ga–N": 2.101}, "gas": {"Ga–O": 1.916, "Ga–C": 1.977, "Ga–N": 2.111}}, "crystal": {"density_g_per_cm3": 1.558, "short_contacts_between_molecules_Å": {"O···H": 2.42, "H···H": 2.26, "C···H": 2.91, "Ga···C": 4.18}, "lowest_optical_modes_at_Γ_cm-1": "31 39 43 48 56 61 64 69 75 77 89 106", "space_group": "P2_1/c", "hall_symbol": "-P 2ybc", "cell_Å_and_degrees": [6.984, 8.605, 11.527, 90.0, 100.266, 90.0], "fractional_sites": "Ga 0.7902 0.1255 0.4354; O 0.8678 0.0452 0.5923; N 0.0626 0.1119 0.3827; C 0.2067 0.2241 0.4427; C 0.0422 0.1290 0.2539; C 0.7397 0.3460 0.4685; C 0.6179 0.9979 0.3171; H 0.2134 0.2159 0.5383; H 0.3506 0.1992 0.4204; H 0.1607 0.3420 0.4134; H 0.1851 0.1120 0.2274; H 0.9405 0.0401 0.2118; H 0.9836 0.2451 0.2269; H 0.8763 0.4091 0.4996; H 0.6490 0.3546 0.5374; H 0.6622 0.4040 0.3886; H 0.5638 0.0715 0.2398; H 0.6940 0.8979 0.2868; H 0.4907 0.9546 0.3518"}, "gas": {"Ga2(C2H6NO)2(Me)4": {"search": "The learned potential OrbMol-v2 relaxed 16 shaken starts, with any groups turned, and no other isomer tried. DFT relaxed the shape that it has in the crystal's start, and the potential's lowest. They ended within 0.3 kJ/mol.", "ligand_atoms_at_bonding_distance": "Ga has 2 C and 1 N and 1 O (×2)", "dipole_D": 0.0, "symmetry_within_0.3_Å": {"symmetry_number": 1}, "lowest_modes_cm-1": "21 88 95 98 102 113 119 129 136 138 146 155", "structure_Å": "Ga 1.275 0.357 -1.326; Ga -1.275 -0.357 1.326; O -0.631 0.197 -1.431; O 0.631 -0.197 1.431; N 1.401 0.802 0.734; N -1.401 -0.802 -0.734; C 0.902 2.151 1.056; C 2.775 0.637 1.240; C -0.902 -2.151 -1.056; C -2.775 -0.637 -1.240; C 1.579 2.051 -2.294; C 2.359 -1.286 -1.538; C -1.579 -2.051 2.294; C -2.359 1.286 1.538; H 1.585 2.894 0.619; H -0.094 2.280 0.617; H 0.852 2.276 2.151; H 3.097 -0.392 1.046; H 3.438 1.342 0.716; H 2.796 0.829 2.326; H -0.852 -2.276 -2.151; H -1.585 -2.894 -0.619; H 0.094 -2.280 -0.617; H -2.796 -0.829 -2.326; H -3.097 0.392 -1.046; H -3.438 -1.342 -0.716; H 1.598 1.869 -3.379; H 2.542 2.507 -2.017; H 0.776 2.772 -2.085; H 3.414 -1.017 -1.700; H 2.304 -1.945 -0.660; H 2.022 -1.854 -2.418; H -0.776 -2.772 2.085; H -1.598 -1.869 3.379; H -2.542 -2.507 2.017; H -3.414 1.017 1.700; H -2.304 1.945 0.660; H -2.022 1.854 2.418"}, "GaC4H12NO (the monomer)": {"search": "The learned potential OrbMol-v2 relaxed 40 shaken starts, with its groups turned and its ligands swung about the metal. DFT relaxed the shape that it has in the crystal's start, and the potential's lowest. The second ended lower, by 12.5 kJ/mol.", "net_unpaired_electrons": 0, "ligand_atoms_at_bonding_distance": "Ga has 2 C and 1 N and 1 O", "dipole_D": 2.33, "symmetry_within_0.3_Å": {"symmetry_number": 1}, "lowest_modes_cm-1": "28 35 93 120 132 143 180 195 228 262 385 429", "structure_Å": "Ga 0.140 -0.550 -0.477; O 0.070 1.375 -0.442; N -0.265 0.937 0.920; C -1.616 1.399 1.237; C 0.736 1.473 1.840; C -1.532 -1.377 -1.098; C 1.949 -1.268 -0.205; H -2.319 0.983 0.507; H -1.658 2.502 1.192; H -1.888 1.056 2.247; H 0.730 2.577 1.804; H 1.727 1.110 1.545; H 0.509 1.131 2.862; H -2.127 -0.651 -1.668; H -2.131 -1.724 -0.242; H -1.325 -2.246 -1.739; H 2.082 -1.592 0.838; H 2.127 -2.138 -0.853; H 2.701 -0.499 -0.429"}}}, "run_times": ["r²SCAN single point on a molecule, to choose its spin, in VASP, 2 runs (19 to 38 atoms): 48 to 57 s each on 16 vCPUs (AMD EPYC).", "rev-vdW-DF2 relaxation of a crystal and its cell in VASP (76 atoms): 392 s on 16 vCPUs (AMD EPYC).", "rev-vdW-DF2 force constants of a crystal by finite differences in VASP (152 atoms): 5,186 s on 16 vCPUs (Intel Xeon).", "phonons and free energies from the force constants, in Phonopy (76 atoms): 4 s on 4 vCPUs (AMD EPYC).", "single points on a crystal, up to r²SCAN+rVV10, in VASP (76 atoms): 260 s on 16 vCPUs (AMD EPYC).", "single points on a crystal, up to PBE0, in VASP (76 atoms): 2,940 s on 16 vCPUs (AMD EPYC).", "rev-vdW-DF2 single point on a molecule in its crystal's shape, in VASP (38 atoms): 113 s on 16 vCPUs (AMD EPYC).", "a search of a molecule's shapes, with the learned potential OrbMol-v2, 2 runs (19 to 38 atoms): 39 to 48 s each on 8 vCPUs (AMD EPYC).", "rev-vdW-DF2 relaxation of a molecule in VASP, 4 runs (19 to 38 atoms): 296 to 424 s each on 16 vCPUs (AMD EPYC, Intel Xeon).", "rev-vdW-DF2 force constants of a molecule by finite differences in VASP, 4 runs (19 to 38 atoms): 1,592 to 2,397 s each on 16 vCPUs (AMD EPYC, Intel Xeon).", "single points on a molecule, up to r²SCAN+rVV10, in VASP, 2 runs (19 to 38 atoms): 244 to 378 s each on 16 vCPUs (AMD EPYC, Intel Xeon).", "single points on a molecule, up to PBE0, in VASP, 2 runs (19 to 38 atoms): 116 to 361 s each on 16 vCPUs (AMD EPYC)."]}